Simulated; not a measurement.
{"formula": "SrPb2Br6", "space_group": "R-3m", "property": "orbital make-up of the electronic states", "method": {"name": "r²SCAN+rVV10, with Löwdin's projections of the states", "program": "our DFT code", "known_error": "In our tests on 61 crystals, our DFT code and VASP agreed within 0.05 eV on a centre and 1 point on a share nine times in ten, but another choice of orbitals often changes a share by 10 to 60% of itself, and typically moves a centre by 0.1 eV, or by 0.3 for an early metal's d and 0.7 for a metal's p."}, "notes": ["Our DFT code projects the states on free atoms' orbitals, made orthogonal by Löwdin's method, and our own script averages over energy, so counts and shares are approximate.", "A shell's centre is the mean energy of the middle 80% of its filled states, over all its element's atoms, and its marks are the means around their 10% and 90% points. Its count includes its share of the bonds, so a formally empty shell has one too.", "Energies are from the valence-band top, and states are counted down to −17 eV. A shell may have gaps between its marks, so its centre is a mean and needn't be a level. Weight in a distant band can pull a mark far out, and the centre too.", "The shares of the highest filled and the lowest empty state are means over any states that are degenerate with them. Those within 0.3 eV can differ, since a flatter band nearby can outweigh that state.", "The rest of the states lies in shells that aren't named, such as most elements' outer s, or in no orbital, as between the atoms. Most metals' empty p shells aren't projected on, so their neighbours' counts and shares take in part of that weight.", "The empty d shell of Sr is projected on for the shares, and not for the counts.", "The d shell of Sr is wide enough to take in part of the neighbours' states, so its weight in the filled states can be too high.", "These states are calculated without spin–orbit coupling, which would split Br 4p and Pb 6p.", "The remaining notes are on the crystal's structure and ground state.", "Without spin–orbit coupling, the gap in r²SCAN+rVV10 of a halide of Tl or Pb is typically about 10% too narrow.", "With spin–orbit coupling a gap in r²SCAN+rVV10 is usually too narrow, so it needn't be nearer the real one than the gap without."], "values": {"filled_shells": {"Pb 6s": {"electrons_per_atom": 2.0, "centre_eV": -6.35, "lower_mark_eV": -7.4, "upper_mark_eV": -0.4}, "Pb 6p": {"electrons_per_atom": 1.3, "centre_eV": null, "lower_mark_eV": null, "upper_mark_eV": -1.6}, "Br 4p": {"electrons_per_atom": 5.5, "centre_eV": -1.55, "lower_mark_eV": -2.7, "upper_mark_eV": -0.6}}, "shares_within_0.3_eV_of_the_valence_band_top_percent": {"Br 4p": 83, "Pb 6s": 16, "the rest": 1}, "shares_within_0.3_eV_of_the_conduction_band_bottom_percent": {"Pb 6p": 84, "Br 4p": 4, "the rest": 12}, "shares_of_the_highest_filled_state_percent": {"Br 4p": 82, "Pb 6s": 17}, "shares_of_the_lowest_empty_state_percent": {"Pb 6p": 86, "the rest": 14}}, "structure": {"cell": {"a": 4.469, "c": 55.456}, "sites": [["Sr", "3a", 0, 0, 0], ["Pb", "6c", 0, 0, 0.4444], ["Br", "6c", 0, 0, 0.0818], ["Br", "6c", 0, 0, 0.1929], ["Br", "6c", 0, 0, 0.3045]], "relaxed_in": "r²SCAN+rVV10", "starting_structure": "a calculated one, made by putting other elements into a structure from the Materials Project or the Crystallography Open Database and relaxing it with the learned potential PET-OMat"}, "ground_state": {"method": "r²SCAN+rVV10", "program": "our DFT code", "energy_above_hull_meV_per_atom": 49, "magnetic_order": "none"}, "notes_on_the_results": {"notes": ["Part of Pb 6p lies far down, among the s bands, which pull its lower mark down to −13.8 eV, and can pull its centre too, which comes out at −3.52 eV, so neither is given as a value.", "The remaining notes are on the crystal's structure and ground state.", "Another structure of this formula, one from Alexandria in space group C2/m, lies 20 meV per atom below the crystal."]}, "run_times": {"this_property": ["Our DFT code, r²SCAN+rVV10 single point with density of states, 2 runs (9 atoms, 7×7×7 k-mesh, 14×14×14 k-mesh for the density of states): 44 to 46 s each on 16 vCPUs (Intel Xeon).", "Of these, the runs added for the analysis of the shells (methods run: r²SCAN+rVV10) used 12 vCPU-minutes.", "Of these, the runs added for the analysis of the band edges (methods run: r²SCAN+rVV10) used 12 vCPU-minutes.", "A calculation may also rest on runs that weren't added for it."]}}